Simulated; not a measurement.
{"material": "amorphous As₂₇Ge₁₉Te₄₀Se₁₄", "nominal_atomic_percent": {"As": 27.0, "Ge": 19.0, "Se": 14.0, "Te": 40.0}, "how_its_cells_were_made": "A learned potential (a NEP) cooled 6 melts of about 100 atoms (starting temperature 1200 K) at 0.7 K/ps, under 0.3 GPa, and another, PET-MAD, annealed them. VASP, in r²SCAN+rVV10 without spin, then relaxed each glass's atoms and volume at 0 K. The melts were cooled under a load, which was chosen to bring six trial glasses near their measured densities. So fast a quench leaves more disorder than a real glass has, and the composition may really crystallise or unmix.", "cell": "Number 6 of 6. One cell's values scatter about the glass's.", "atoms_in_the_cell": {"As": 28, "Ge": 19, "Se": 14, "Te": 41}, "structure": {"method": "A learned potential's quench, last relaxed in r²SCAN+rVV10 by our DFT code.", "cubic_cell_side_angstrom": 14.873, "positions_angstrom": {"As": [[9.35, 3.39, 6.65], [7.15, 14.87, 7.34], [8.61, 4.6, 3.56], [14.72, 14.64, 11.08], [13.97, 2.24, 13.45], [6.18, 11.14, 3.03], [10.41, 6.34, 3.72], [10.89, 11.6, 6.24], [4.66, 10.41, 4.9], [7.65, 12.76, 6.14], [14.35, 6.64, 6.2], [1.14, 1.02, 12.81], [7.85, 8.01, 11.22], [1.07, 0.23, 8.99], [10.37, 6.91, 6.17], [11.18, 4.88, 7.37], [11.09, 7.06, 14.41], [1.43, 7.94, 5.37], [12.55, 10.31, 7.59], [13.9, 10.84, 3.63], [0.86, 9.99, 2.12], [9.64, 2.77, 11.95], [1.28, 1.22, 2.54], [10.22, 2.89, 4.42], [9.11, 11.9, 7.98], [5.86, 2.09, 1.51], [12.11, 4.53, 3.97], [3.12, 1.59, 9.53]], "Ge": [[3.58, 12.61, 2.13], [6.49, 7.18, 13.1], [3.32, 1.07, 3.91], [2.09, 8.05, 10.77], [14.39, 3.58, 10.74], [4.22, 8.26, 13.15], [5.43, 3.14, 6.16], [6.22, 4.28, 0.42], [11.32, 14.56, 13.01], [12.48, 8.29, 6.12], [8.1, 1.55, 10.43], [5.64, 9.12, 1.74], [7.46, 5.19, 8.88], [9.46, 11.94, 1.88], [10.81, 10.56, 13.49], [13.16, 4.84, 0.41], [0.12, 6.98, 8.55], [8.38, 10.44, 13.81], [1.41, 2.74, 6.16]], "Se": [[3.01, 0.93, 6.28], [4.83, 14.22, 3.47], [0.37, 3.79, 14.86], [13.71, 5.81, 10.21], [11.86, 5.04, 13.29], [3.88, 9.59, 11.13], [11.95, 3.38, 1.85], [12.32, 9.03, 3.85], [11.73, 8.55, 12.62], [13.0, 7.08, 1.12], [4.03, 9.79, 0.13], [7.81, 12.37, 0.14], [2.3, 6.89, 12.86], [2.42, 6.47, 8.97]], "Te": [[6.47, 4.58, 12.7], [4.2, 5.87, 0.72], [8.56, 10.13, 3.59], [9.97, 5.28, 9.67], [0.72, 10.5, 5.56], [10.96, 9.24, 9.35], [1.19, 12.32, 11.23], [14.66, 9.82, 14.6], [5.18, 7.05, 3.29], [3.68, 1.47, 0.17], [1.46, 12.08, 13.91], [9.48, 0.37, 8.55], [12.15, 14.16, 3.5], [0.06, 9.33, 9.73], [14.57, 2.36, 8.27], [7.23, 1.4, 5.16], [12.12, 13.92, 6.26], [6.62, 0.16, 12.1], [4.23, 13.69, 14.56], [6.18, 2.94, 9.28], [2.58, 4.95, 5.87], [4.48, 3.43, 3.45], [14.47, 1.86, 4.55], [4.33, 14.4, 10.55], [0.99, 7.47, 2.82], [11.84, 11.2, 0.92], [7.15, 10.52, 11.56], [8.77, 4.56, 0.95], [7.79, 8.24, 0.38], [13.26, 14.81, 14.76], [1.04, 13.49, 2.46], [2.22, 3.09, 11.52], [5.9, 7.09, 9.75], [11.76, 1.39, 11.04], [5.26, 12.03, 6.88], [8.67, 9.33, 7.73], [9.52, 14.36, 2.85], [11.15, 12.32, 11.61], [9.19, 0.98, 13.91], [6.01, 8.39, 5.78], [7.37, 5.29, 6.24]]}}, "density": {"method": "The volume that VASP's r²SCAN+rVV10 gave after the learned potential's quench.", "known_error": "It was about 4% under the measured density in 32 chalcogenide glasses and films.", "g_per_cm3": 4.95}, "thermal_conductivity": {"method": "Calculated by the harmonic theory of Allen and Feldman, in r²SCAN+rVV10 without spin, by our plane-wave PAW DFT code. That relaxed the cell's atoms again at its volume, to 0.003 eV/Å, and found its force constants by perturbation theory, at 300 eV and Γ. They were interpolated to 4×4×4 wavevectors, with the long-ranged forces of the Born charges. A mode's diffusivity sums its couplings to the others by the heat flux, and we gave that sum's delta function a Gaussian's standard deviation of 0.34 meV, which is four spacings of the lower half of the modes. The modes have Bose–Einstein statistics, and the structure is frozen at every temperature. Anharmonicity, the long free paths of sound waves, any electrons' heat and a film's interfaces are left out.", "known_error": "It usually reads low, and it failed its check on changes. For about 35 chalcogenide glasses and films at room temperature, it gave a median of about 0.75 of the measured value, and 0.6 to 1.15 for eight in ten. Most bulk selenides read about 0.7, as did Ge₂Sb₂Te₅, the best-measured film, while one laboratory's films and two Te-rich glasses mostly read high. It followed the changes among bulk Ge–Ga–Se glasses, but among like tellurides it did worse than assuming none. Other temperatures are unchecked, and many such glasses soften or crystallise below 600 K.", "at_300_k_w_per_m_k": 0.129, "along_x_y_and_z_at_300_k_w_per_m_k": [0.116, 0.124, 0.147], "by_temperature_w_per_m_k": {"100 K": 0.119, "150 K": 0.125, "200 K": 0.127, "250 K": 0.128, "300 K": 0.129, "400 K": 0.13, "500 K": 0.13, "600 K": 0.13}}, "dielectric_response": {"method": "Perturbation theory in r²SCAN+rVV10 by our DFT code, on one shifted k-point, with the ions' part from the harmonic modes at Γ. One soft mode can dominate that part in a cell.", "known_error": "These weren't checked against measurements, and defect levels in a quenched cell's gap can inflate them. In 99 chalcogenide cells the electronic constant was a median 6% above that of a method in VASP, and the static one 9%. In this cell, the program warned that the k-points may be too few for this response.", "electronic_dielectric_constant": 12.0, "static_dielectric_constant": 16.6, "mean_born_charges_e": {"As": 0.58, "Ge": 2.13, "Se": -1.61, "Te": -0.83}}, "run_times": ["r²SCAN+rVV10 relaxation, perturbation theory with a field and Allen–Feldman sums in our DFT code (102 atoms): 2,998 s on 16 vCPUs (AMD EPYC)."]}